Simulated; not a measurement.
{"film": "amorphous La₂Si₂O₇", "gas": "H₂S", "bond": "Si–O", "reaction": "Si–O + H₂S → Si–SH + H–O", "method": "Plane-wave PAW DFT in VASP 6.6.1, at Γ, in fixed periodic cells with one molecule and no spin. The learned potential PET-MAD, with D3(BJ), proposed paths from each bond's roomiest sides, chose the bonds that DFT repeats, and chose the optimiser's steps. r²SCAN+rVV10 converged every minimum and saddle on its own forces at 400 eV, and relaxed down both sides of each saddle. Vibrations, and the energies that an outcome or a doubt quotes, are also at those settings. The other energies are single points at those structures, at 600 eV and with harder PAW datasets for most non-metals, in r²SCAN+rVV10, r²SCAN, rev-vdW-DF2 and PBE0-D3(BJ), of which the last three may prefer other structures. The top and the products were also tried as a triplet and with opposed spins, in r²SCAN+rVV10.", "cells": "The film is modelled by 6 periodic cells, with no surface, which were chosen from 8 for a low energy, a wide gap and few dangling bonds. First the learned potential PET-MAD-S 1.6 quenched them from the melt at a median of about 70 K/ps, with springs to keep hot anions from pairing. r²SCAN, in an earlier build of our DFT code, then aged each by keeping whichever of over 100 local disturbances lowered it, and r²SCAN+rVV10 relaxed it to zero stress. This record uses 3 of them, with their atoms relaxed again in VASP.", "atoms_in_a_cell": {"La": 20, "O": 70, "Si": 20}, "check_against_measurements": "These reactions missed our check against the literature, which is thin, and covers only H₂O and H₂ at Si–O, Ge–O, Si–Si and Si–N. With zero-point energies, r²SCAN+rVV10's lowest energies of reaction were 0.5 to 1.6 eV under four measured enthalpies, in silica, a sodium silicate and amorphous silicon, with one sign right. That mean error of 1.1 eV, or 530% of their size, misses both our first mark of 35% and the looser 0.3 eV that replaced it. Looking afterwards, we found each measured value between our lowest and typical ones, so these quickly made cells' most strained bonds are probably weaker than those that such measurements see. Only two of three measured orders were right, as H₂ came out harder to free from silicon than from its nitride. Two barriers met their mark of 25% on average, which says little: H₂'s release from silicon was 36% too high, and SiO₂'s typical barrier for H₂O matched a value that a model only extrapolates from the growth of cracks.", "known_errors": "In 14 such reactions of small molecules, all four functionals put the top too low against CCSD(T), by 0.16 to 0.23 eV on average (12 to 18%). So their agreement doesn't bound the error, and a rate may be 10³ to 10⁴ times too high at 25 °C, though tunnelling would raise the true one. Their energies of reaction were 0.03 to 0.05 eV off (4 to 8%). At 26 bonds in films, none of them a sulphide or selenide, our second DFT code agreed in r²SCAN+rVV10 to about 0.01 eV (1 to 2%). So did a 2×2×2 mesh, but for In₂O₃ and silicon's Si–Si, where it was 0.05 to 0.08 eV higher (3 to 13%). The search can miss the molecule's lowest pose near a bond, which leaves a barrier too low. The rest is by the learned potential. In a cell twice as wide, tops moved by 0.05 eV on average (3%) and products by 0.08 eV (13%), mostly down. The choice of random bonds leaves a typical value unsure by about 0.2 eV (11% of a top, and 27% of an energy of reaction), and a lowest value depends on these cells' few most strained bonds. The search is less sure in a film with a metal. In three of six such cases, twice the effort found a top or products 0.3 to 0.4 eV lower (about half the lowest values' mean size). It moved medians by up to 0.4 eV (45% of their mean size) for H₂O, and by up to 1.9 eV (160%) for HBr in Al₂O₃, so a large molecule's typical values in a dense film mean little.", "definitions": "The molecule H–Y splits across one of the film's bonds M–X, to give M–Y and X–H. Here M is Si, X is O, and Y is the molecule's S. In a silicate X may have no second Si, so that the reaction there cuts no bridge between two Si. Energies over the free gas include the strain of making room in a cell of fixed volume, which a surface would spare, and which can outweigh the bonds' own energies in a dense film or for a large molecule. The molecule reacts alone, inside the film. A second molecule, a surface, a charge or a radical can lower the barrier greatly. Other reactions, as where H goes to an atom that isn't bonded to M, weren't searched, and may be easier or end lower. These products too may lie lower once they have moved further apart. The top is the path's highest saddle, and the barrier counts from the lowest minimum found before it, which is usually the intact molecule near the bond or bound to M. Its way through the film to that minimum isn't included, and may be the slower step. The potential also proposed other forms of the molecule and of the products near the path's two ends, and the ways between those and the path weren't followed. The energy of reaction is that of the products' lowest form found. Where the film relaxed lower once the gas was taken away, energies count from that. Rates are for one bond, by harmonic transition-state theory, with no tunnelling or back reaction. Only the molecule, M, X and X's own H vibrate, none more softly than 60 cm⁻¹. A prefactor goes with the barrier as given, and so holds the zero-point term. The rate at 1 bar is the rate once there times the chance that a molecule is there, in equilibrium with an ideal gas, and free energies have each gas at 1 bar. The film needn't last at these temperatures.", "search": "The cells have 240 such bonds. The potential searched 24 at random, and 24 more whose tops or products were their cell's lowest in a quicker look at the rest. At the random ones it found products that didn't last at 14, no path at 4, other bonds reacting too or instead at 3, a saddle at 2 and the molecule splitting at another bond first at 1. Those counts aren't DFT's.", "summary_eV": {"the lowest top over the free gas": {"note": "Of the 4 bonds studied, the molecule falls apart with no barrier once it's put there at 2. The lowest start with no barrier lies about 1.4 eV over the free gas, in r²SCAN+rVV10."}, "the barrier at the bond with the lowest top": {"note": "Of the 4 bonds studied, the molecule falls apart with no barrier once it's put there at 2."}, "the lowest energy of reaction": {"r²SCAN+rVV10": 0.59, "r²SCAN": 1.03, "rev-vdW-DF2": 0.63, "PBE0-D3(BJ)": 0.41, "note": "M and X stay bonded."}, "a typical top over the free gas": {"r²SCAN+rVV10": 2.42, "r²SCAN": 2.84, "rev-vdW-DF2": 2.41, "PBE0-D3(BJ)": 2.2, "note": "It's over 1 bond. The potential found a path of this reaction's own at only 2 of 24 random bonds. The path's stretches weren't all joined by saddles' own descents, so it may have a further hump."}, "a typical barrier": {"r²SCAN+rVV10": 1.01, "r²SCAN": 1.04, "rev-vdW-DF2": 0.85, "PBE0-D3(BJ)": 1.06, "note": "It's over 1 bond. The potential found a path of this reaction's own at only 2 of 24 random bonds. The path's stretches weren't all joined by saddles' own descents, so it may have a further hump."}, "a typical energy of reaction": {"r²SCAN": 2.11, "rev-vdW-DF2": 1.86, "PBE0-D3(BJ)": 1.4, "note": "It's over 1 bond. The potential found a path of this reaction's own at only 2 of 24 random bonds."}}, "methods_agree_on": {"the sign of the lowest energy of reaction": true, "the sign of a typical energy of reaction": true, "the order of the bonds' tops": true, "the order of their energies of reaction": true}, "bonds": [{"cell": 1, "atoms_M_and_X": [92, 61], "chosen_for": "a low top", "outcome": "The path has one saddle. The molecule rests on another atom than M, and the barrier includes its move from there, where it may split more easily. The products' lowest form is 0.10 eV under the path's own end. M and X stay bonded in the products.", "over_the_free_gas_and_the_bare_film_eV": {"before the top": {"r²SCAN+rVV10": 1.05, "r²SCAN": 1.47, "rev-vdW-DF2": 1.17, "PBE0-D3(BJ)": 0.91}, "top": {"r²SCAN+rVV10": 1.55, "r²SCAN": 1.97, "rev-vdW-DF2": 1.66, "PBE0-D3(BJ)": 1.43}, "products": {"r²SCAN+rVV10": 0.75, "r²SCAN": 1.18, "rev-vdW-DF2": 0.82, "PBE0-D3(BJ)": 0.56}}, "barrier_eV": {"r²SCAN+rVV10": 0.5, "r²SCAN": 0.51, "rev-vdW-DF2": 0.5, "PBE0-D3(BJ)": 0.52}, "r²SCAN+rVV10": {"zero-point_energies_to_add_eV": {"before the top": 0.15, "top": 0.04, "products": 0.17}, "top's_imaginary_wavenumber_with_the_rest_of_the_film_held_per_cm": 1002, "bare_film": {"M's_neighbours_Å": "O 1.61, O 1.61, O 1.64, O 1.65", "X's_neighbours_Å": "Si 1.61, La 2.42, La 2.48", "angles_at_X_from_M_degrees": [99, 109], "distances_Å": {"M–X": 1.61}, "Bader_charges": {"M": 3.21, "X": -1.52}, "gap_at_Γ_eV": {"r²SCAN+rVV10": 4.9, "PBE0-D3(BJ)": 6.96}}, "before the top": {"distances_Å": {"M–X": 1.61, "M–Y": 3.02, "Y–H": 1.34, "X–H": 2.51}, "Bader_charges": {"M": 3.2, "X": -1.52, "Y": 0.01, "H": -0.03}, "Y's_neighbours_Å": "H 1.34, H 1.34, La 2.98, La 3.07", "other_bonds_changed": {"made": {"La–S(Y)": 2}, "parted": {"La–O": 1}}, "gap_at_Γ_eV": {"r²SCAN+rVV10": 4.8, "PBE0-D3(BJ)": 6.91}}, "top": {"distances_Å": {"M–X": 1.64, "M–Y": 2.81, "Y–H": 1.61, "X–H": 1.33}, "Bader_charges": {"M": 3.21, "X": -1.47, "Y": -0.45, "H": 0.4}, "other_bonds_changed": {"made": {"La–S(Y)": 2}, "parted": {"La–O": 1}}, "gap_at_Γ_eV": {"r²SCAN+rVV10": 4.37, "PBE0-D3(BJ)": 6.32}}, "products": {"distances_Å": {"M–X": 1.7, "M–Y": 2.35, "Y–H": 2.72, "X–H": 0.99}, "Bader_charges": {"M": 3.15, "X": -1.5, "Y": -0.62, "H": 0.68}, "Y's_neighbours_Å": "H 1.35, Si 2.35, La 2.98, La 3.00", "other_bonds_changed": {"made": {"La–S(Y)": 2}, "parted": {"La–O": 1}}, "gap_at_Γ_eV": {"r²SCAN+rVV10": 4.06, "PBE0-D3(BJ)": 5.99}}, "atoms_about_M_at_the_top_Å": "Si(M) 0.00 0.00 0.00; O -0.70 0.66 -1.28; O 1.45 0.72 0.05; O -0.59 0.15 1.51; O(X) 0.27 -1.62 -0.07; H(H) -1.04 -1.79 0.06; S(Y) -2.53 -1.21 0.25; Si -1.34 1.50 2.13; La 2.71 -1.07 -1.09; La 0.95 -2.35 2.37; O -1.44 -2.67 -2.39; H -3.29 -2.17 -0.29; O -1.03 -3.54 2.35; O -1.62 -4.10 -0.21; Si -2.09 -4.22 1.35; O -4.62 -0.89 -1.52; La -3.77 -1.55 2.91; O -3.55 -3.52 1.58", "rates": {"25 °C": {"log10_prefactor_per_s": 14.4, "log10_rate_once_there_per_s": 5.9, "log10_rate_at_1_bar_per_s": -22.6, "its_range_over_the_methods": [-29.8, -20.6], "free_energy_of_reaction_eV": 1.42}, "400 °C": {"log10_prefactor_per_s": 13.6, "log10_rate_once_there_per_s": 9.8, "log10_rate_at_1_bar_per_s": -7.7, "its_range_over_the_methods": [-10.9, -6.8], "free_energy_of_reaction_eV": 2.09}, "900 °C": {"log10_prefactor_per_s": 13.4, "log10_rate_once_there_per_s": 11.2, "log10_rate_at_1_bar_per_s": -2.5, "its_range_over_the_methods": [-4.3, -2.0], "free_energy_of_reaction_eV": 2.93}}}}, {"cell": 1, "atoms_M_and_X": [93, 35], "chosen_for": "being typical", "outcome": "The path has 2 saddles. The barrier counts from another minimum of the molecule's, which lies 0.23 eV under the path's start. The molecule rests on another atom than M, and the barrier includes its move from there, where it may split more easily. With the rest of the film held, the reacting atoms have no unstable vibration at the top, so their softest stands in for it, and any rate is rougher.", "over_the_free_gas_and_the_bare_film_eV": {"before the top": {"r²SCAN+rVV10": 1.41, "r²SCAN": 1.81, "rev-vdW-DF2": 1.56, "PBE0-D3(BJ)": 1.14}, "top": {"r²SCAN+rVV10": 2.42, "r²SCAN": 2.84, "rev-vdW-DF2": 2.41, "PBE0-D3(BJ)": 2.2}, "products": {"r²SCAN+rVV10": 1.72, "r²SCAN": 2.11, "rev-vdW-DF2": 1.86, "PBE0-D3(BJ)": 1.4}}, "barrier_eV": {"r²SCAN+rVV10": 1.01, "r²SCAN": 1.04, "rev-vdW-DF2": 0.85, "PBE0-D3(BJ)": 1.06}, "r²SCAN+rVV10": {"zero-point_energies_to_add_eV": {"before the top": 0.14, "top": 0.16, "products": 0.16}, "each_step's_start,_saddle_and_end_over_the_path's_start,_at_the_search's_settings,_eV": [[0.0, 0.55, 0.52], [0.44, 0.8, 0.09]], "bare_film": {"M's_neighbours_Å": "O 1.61, O 1.63, O 1.65, O 1.66", "X's_neighbours_Å": "Si 1.65, Si 1.66", "angles_at_X_from_M_degrees": [118], "distances_Å": {"M–X": 1.66}, "Bader_charges": {"M": 3.21, "X": -1.65}, "gap_at_Γ_eV": {"r²SCAN+rVV10": 4.9, "PBE0-D3(BJ)": 6.96}}, "before the top": {"distances_Å": {"M–X": 1.64, "M–Y": 3.3, "Y–H": 1.35, "X–H": 3.41}, "Bader_charges": {"M": 3.22, "X": -1.65, "Y": -0.03, "H": 0.06}, "Y's_neighbours_Å": "H 1.34, H 1.35, La 2.89, La 2.92", "other_bonds_changed": {"made": {"La–S(Y)": 2, "La–O": 3}, "parted": {"La–O": 3}}, "gap_at_Γ_eV": {"r²SCAN+rVV10": 4.77, "PBE0-D3(BJ)": 6.79}}, "top": {"distances_Å": {"M–X": 2.41, "M–Y": 2.19, "Y–H": 2.74, "X–H": 0.99}, "Bader_charges": {"M": 3.06, "X": -1.5, "Y": -0.64, "H": 0.66}, "other_bonds_changed": {"made": {"La–S(Y)": 2, "La–O": 1}}, "gap_at_Γ_eV": {"r²SCAN+rVV10": 4.46, "PBE0-D3(BJ)": 6.42}}, "products": {"distances_Å": {"M–X": 3.73, "M–Y": 2.17, "Y–H": 1.97, "X–H": 0.99}, "Bader_charges": {"M": 3.09, "X": -1.47, "Y": -0.67, "H": 0.62}, "Y's_neighbours_Å": "H 1.35, Si 2.17, La 3.23, La 3.49", "other_bonds_changed": {"made": {"La–O": 4, "La–S(Y)": 1, "La–O(X)": 1}, "parted": {"La–O": 3}}, "gap_at_Γ_eV": {"r²SCAN+rVV10": 4.71, "PBE0-D3(BJ)": 6.77}}, "atoms_about_M_at_the_top_Å": "Si(M) 0.00 0.00 0.00; O 0.90 -1.32 -0.22; O -1.51 -0.57 -0.02; O -0.30 1.31 -1.07; S(Y) 1.76 1.14 0.65; H(H) -0.68 1.23 1.91; O(X) -0.30 0.42 2.35; H 2.24 0.24 1.51; Si -0.65 2.82 -0.43; O -1.20 2.53 1.11; O -0.99 -1.96 2.60; Si -1.47 -0.49 3.11; O -2.95 -0.09 2.68; Si -1.11 3.34 2.56; O 0.45 3.49 3.03; O -1.84 2.39 3.63; O -1.02 -0.41 4.66; La 2.69 3.90 1.17; O 3.81 2.19 2.25; La 0.38 1.73 4.81", "rates": {"25 °C": {"log10_prefactor_per_s": 12.2, "log10_rate_once_there_per_s": -4.8, "log10_rate_at_1_bar_per_s": -39.4, "its_range_over_the_methods": [-46.5, -35.6], "free_energy_of_reaction_eV": 2.36}, "400 °C": {"log10_prefactor_per_s": 12.6, "log10_rate_once_there_per_s": 5.0, "log10_rate_at_1_bar_per_s": -15.2, "its_range_over_the_methods": [-18.4, -13.6], "free_energy_of_reaction_eV": 3.0}, "900 °C": {"log10_prefactor_per_s": 12.7, "log10_rate_once_there_per_s": 8.4, "log10_rate_at_1_bar_per_s": -6.9, "its_range_over_the_methods": [-8.7, -5.9], "free_energy_of_reaction_eV": 3.82}}}, "doubts": ["Some of these results are doubtful; see the notes after them."], "notes_on_the_results": {"doubts": ["The path's stretches weren't all joined by saddles' own descents, so it may have a further hump."]}}, {"cell": 1, "atoms_M_and_X": [96, 38], "chosen_for": "a low top", "outcome": "Once put beside the bond, the molecule falls apart with no barrier. It was let go from a structure that the potential had relaxed with the molecule held together, which is no minimum, and which r²SCAN+rVV10 at 400 eV puts about 1.4 eV over the free gas. M and X stay bonded in the products.", "over_the_free_gas_and_the_bare_film_eV": {"products": {"r²SCAN+rVV10": 0.83, "r²SCAN": 1.27, "rev-vdW-DF2": 0.97, "PBE0-D3(BJ)": 0.68}}, "r²SCAN+rVV10": {"zero-point_energies_to_add_eV": {"products": 0.15}, "bare_film": {"M's_neighbours_Å": "O 1.63, O 1.63, O 1.65, O 1.67", "X's_neighbours_Å": "Si 1.65, La 2.36, La 2.47", "angles_at_X_from_M_degrees": [96, 108], "distances_Å": {"M–X": 1.65}, "Bader_charges": {"M": 3.19, "X": -1.52}, "gap_at_Γ_eV": {"r²SCAN+rVV10": 4.9, "PBE0-D3(BJ)": 6.96}}, "products": {"distances_Å": {"M–X": 1.7, "M–Y": 2.46, "Y–H": 2.58, "X–H": 1.02}, "Bader_charges": {"M": 3.17, "X": -1.52, "Y": -0.62, "H": 0.68}, "Y's_neighbours_Å": "H 1.35, Si 2.46, La 2.97, La 3.32, La 3.57", "other_bonds_changed": {"made": {"La–S(Y)": 2, "La–O": 3}, "parted": {"La–O": 2}}, "gap_at_Γ_eV": {"r²SCAN+rVV10": 3.99, "PBE0-D3(BJ)": 5.91}}, "atoms_about_M_in_the_products_Å": "Si(M) 0.00 0.00 0.00; O -1.12 -0.08 -1.18; O -0.03 -0.53 1.56; O 1.06 -1.20 -0.56; O(X) 1.08 1.28 -0.27; H(H) 0.89 2.28 -0.15; S(Y) -1.26 1.76 1.17; H -1.43 2.62 0.13; La 1.77 1.19 2.41; La 2.74 0.41 -1.76; O 3.49 0.09 0.64; O 1.29 3.78 0.29; O 3.34 2.81 -1.11; O -4.20 1.53 0.68; Si 2.90 3.51 0.29; La -0.76 4.59 1.94; O -3.18 3.84 1.96", "rates": {"25 °C": {"free_energy_of_reaction_eV": 1.47}, "400 °C": {"free_energy_of_reaction_eV": 2.13}, "900 °C": {"free_energy_of_reaction_eV": 2.96}}}}, {"cell": 2, "atoms_M_and_X": [104, 44], "chosen_for": "being typical", "no_result": "r²SCAN+rVV10 gave no result here. The search hadn't ended after 147 DFT calculations."}, {"cell": 2, "atoms_M_and_X": [109, 24], "chosen_for": "low products", "outcome": "Once put beside the bond, the molecule falls apart with no barrier. It was let go from a structure that the potential had relaxed with the molecule held together, which is no minimum, and which r²SCAN+rVV10 at 400 eV puts about 2.4 eV over the free gas. M and X stay bonded in the products.", "over_the_free_gas_and_the_bare_film_eV": {"products": {"r²SCAN+rVV10": 0.59, "r²SCAN": 1.03, "rev-vdW-DF2": 0.63, "PBE0-D3(BJ)": 0.41}}, "r²SCAN+rVV10": {"zero-point_energies_to_add_eV": {"products": 0.14}, "bare_film": {"M's_neighbours_Å": "O 1.58, O 1.60, O 1.66, O 1.68", "X's_neighbours_Å": "Si 1.58, La 2.35, La 2.67", "angles_at_X_from_M_degrees": [103, 147], "distances_Å": {"M–X": 1.58}, "Bader_charges": {"M": 3.21, "X": -1.54}, "gap_at_Γ_eV": {"r²SCAN+rVV10": 4.51, "PBE0-D3(BJ)": 6.59}}, "products": {"distances_Å": {"M–X": 1.64, "M–Y": 2.43, "Y–H": 3.86, "X–H": 1.03}, "Bader_charges": {"M": 3.18, "X": -1.52, "Y": -0.66, "H": 0.66}, "Y's_neighbours_Å": "H 1.34, Si 2.43, La 2.90, La 2.98, La 3.11, La 3.54", "other_bonds_changed": {"made": {"La–S(Y)": 3, "La–O": 1}, "parted": {"La–O(X)": 1}}, "gap_at_Γ_eV": {"r²SCAN+rVV10": 4.1, "PBE0-D3(BJ)": 6.07}}, "atoms_about_M_in_the_products_Å": "Si(M) 0.00 0.00 0.00; O 1.52 -0.18 -0.53; O(X) -1.10 -0.34 -1.16; O -0.74 -0.09 1.56; O -0.14 1.73 0.08; H(H) -1.13 0.25 -2.02; S(Y) 0.25 -2.37 0.46; Si 1.24 2.52 0.52; H -0.04 -2.58 1.75; O -3.23 1.35 -0.56; O -1.22 1.09 -3.35; O -0.37 -2.43 -2.85; La -2.20 -2.70 -1.43; O -3.80 -1.34 -0.37; La 3.20 -2.76 0.39; O -2.27 -3.74 0.69; O 1.83 -4.53 1.62; La -0.07 -5.25 0.26", "rates": {"25 °C": {"free_energy_of_reaction_eV": 1.22}, "400 °C": {"free_energy_of_reaction_eV": 1.9}, "900 °C": {"free_energy_of_reaction_eV": 2.76}}}}], "run_times": ["r²SCAN+rVV10 relaxation of the film alone, in VASP, 3 runs (110 atoms): 386 to 2,572 s each on 16 vCPUs (AMD EPYC, Intel Xeon).", "a search for the reaction's paths with the learned potential PET-MAD and D3(BJ), 3 runs (113 atoms): 5,042 to 10,426 s each on 8 vCPUs (AMD EPYC, Intel Xeon).", "r²SCAN+rVV10 search for the saddle and its two sides, in VASP, with the learned potential PET-MAD choosing the steps, 5 runs (113 atoms): 2,212 to 28,927 s each on 16 vCPUs (AMD EPYC).", "r²SCAN+rVV10 relaxation of the products, in VASP, with the learned potential PET-MAD choosing the steps, 5 runs (113 atoms): 577 to 6,565 s each on 16 vCPUs (AMD EPYC, Intel Xeon).", "single points in r²SCAN+rVV10, then rev-vdW-DF2, then r²SCAN, then PBE0-D3(BJ), in VASP, 11 runs (3 to 113 atoms): 213 to 7,302 s each on 16 vCPUs (AMD EPYC).", "r²SCAN+rVV10 vibrations of the reacting atoms, by finite differences, in VASP, 12 runs (110 to 113 atoms): 1,297 to 6,545 s each on 16 vCPUs (AMD EPYC, Intel Xeon).", "r²SCAN+rVV10 single points with no spin, opposed spins and as a triplet, in VASP, 6 runs (113 atoms): 1,410 to 5,969 s each on 16 vCPUs (AMD EPYC, Intel Xeon).", "r²SCAN+rVV10 relaxation of the film once the gas is taken out, in VASP, with the learned potential PET-MAD choosing the steps, 4 runs (110 atoms): 930 to 1,332 s each on 16 vCPUs (AMD EPYC).", "r²SCAN+rVV10 relaxation and vibrations of the free gas, in VASP (3 atoms): 383 s on 16 vCPUs (AMD EPYC)."]}